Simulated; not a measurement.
{"property": "hyperfine couplings of a paramagnetic defect, as ESR and ENDOR would see them", "host": "diamond", "formula": "C", "defect": "Sc on a site of C", "symbol": "Sc_C", "charge": 0, "spin_S": "1/2", "method": "Every coupling is calculated by DFT, and not measured, in the plane-wave PAW program VASP 6.6.1 (a patched build), with the tensors as in Szász, Hornos, Marsman and Gali (Phys. Rev. B 88, 075202). Each is under its method's name: the screened hybrid HSE06; DD-PBE0, an unscreened hybrid with a share of 1/ε∞ = 0.173 of exact exchange (with ε∞ from r²SCAN in our DFT code); the meta-GGA r²SCAN; or the GGA PBEsol. With less exact exchange a trapped carrier tends to spread further. The cell has 216 sites, on r²SCAN's lattice from our DFT code, with the Γ point alone, a cutoff of 400 eV and the PAW files C and Sc_sv. The starting structure and the spin came from an earlier search over sites, shapes and spins, in r²SCAN and HSE06 in our DFT code. HSE06 relaxed it at that spin, aiming at forces under 0.05 eV/Å. Each method was then made self-consistent at that one structure and spin, from HSE06's orbitals. The contact term includes VASP's perturbative term for the core's polarisation at C and Sc, which VASP finds with a GGA's potential in every method. The calculation is scalar-relativistic, with no spin–orbit coupling, and so has no g shift and no orbital term. It has no vibrations either. Nuclear spins, moments and abundances are from EasySpin's table, after Stone (IAEA INDC(NDS)-0658 and 0650).", "lab_check": "Couplings of a host's own d metal, or of a guest like it, with spin in its d shell are hardly checked, and may be as poor as those of other transition metals. For transition-metal guests' own nuclei, the method missed its check against 28 measured couplings: HSE06's median error in a coupling's size was 39%, with 8 within 30%. DD-PBE0's was 39%, r²SCAN's 51% and PBEsol's 48%. Even the 16 d³ and d⁵ ions of V to Fe, which have little orbital moment, were all too small in size in HSE06, by 30 to 57%. The 5 d⁷ and d⁸ ions of Co, Ni and Cu, whose orbital term is left out, were all too large, by 15 to 216%. For nuclei other than transition-metal guests' own, the method passed its check against 73 measured couplings of 45 centres: HSE06's median error in a coupling's size was 7%, with 65 within 30%. DD-PBE0's was 7%, r²SCAN's 10% and PBEsol's 19%. HSE06's median error in 16 measured quadrupole couplings' sizes was 8%, and 58 of 71 centres had the point group of their source's model. Signs weren't checked, and many of the measured values were read from abstracts or from others' tables. Another 8 measured centres have no finished calculation.", "known_error": "In tests in HSE06 on a few centres, the largest coupling of the atom with the most spin changed by up to 7% in a cell twice as large (5 centres, in SiC, AlN, Si₃N₄ and HfO₂), by up to 3% with a higher cutoff and finer grids (9 centres), and by under 1% when relaxed further (10). In the first two of those tests, weaker couplings changed by up to 11% and 6%. All of those were at the Γ point. For five more centres in smaller cells of InGaZnO₄, In₂O₃ and ZnO, three of them at a mean-value point, the higher cutoff and finer grids changed none by over 4%. In narrower gaps the spin reaches further, and the errors are larger: for Se⁺ in Si, in PBEsol, 512 sites on a mesh changed the nearest Si's coupling by about 20%, and a weaker one by over a factor of two. Each PAW file was tested on a few small radicals or free ions, against all-electron X2C in PySCF in the same functional, with the coupling's operator by our own code. Each isotope below has VASP's error in a for the worst test with s-like spin, and for the worst with pure p or d spin, whose a comes from polarisation alone, where there was such a test. Those errors are percentages of the all-electron HSE06 value, and a positive one lies on the side away from zero. With p or d spin, much of r²SCAN's and PBEsol's difference from HSE06 in a is this error in the core's treatment, so b and the atoms' spins compare the functionals more fairly. The field gradients weren't tested in that way. Quadrupole couplings of B, Zn, Ga, Ge and In may be somewhat off. Searching 47 defects again, with three times the random moves, found a state that was over 0.1 eV lower at 5 of their 154 stable charges (3%), all in oxides.", "definitions": "Couplings are for H = S·A·I, with the state's whole spin S, and include the sign of the isotope's magnetic moment. The isotropic part a is the contact term. The axial part b is half of the dipolar principal value of largest size, so an axial tensor has a + 2b along its axis and a − b across it. At g = 2, 28.0 MHz splits a line by 1 mT. Vzz is the electric field gradient's principal value of largest size, and η is |Vxx − Vyy|/|Vzz|. In the methods other than HSE06, b and Vzz are from the principal values whose axes lie nearest to HSE06's. An atom's spin is the net spin, in electrons, of all the space that is nearer to it than to any other atom, so a vacancy's is shared among its neighbours. The parts by angular momentum are those within its PAW sphere, which misses much of a diffuse orbital and can take in some of a neighbour's. Places are in Å from the defect's middle. They and the axes are in the Cartesian frame of the primitive cell below. A small v is a vacancy.", "notes": ["Spin lies in the d shell of Sc. Except in high-spin d⁵ and octahedral d³, the missing orbital term can change its couplings by up to a factor of three, or even their sign.", "A list of an atom's neighbours stops at twelve, so more can lie within its range of lengths."], "structure_in_HSE06": {"in_words": "One Sc lies 0.34 Å from a 4-fold site of C, with 12 C at 1.86 to 2.64 Å.", "atoms_as_element_x_y_z_spin": ["Sc 0.00 0.00 0.00 0.11", "C -1.08 0.80 -1.29 0.31", "C 1.29 0.80 1.08 0.31", "C -0.94 -1.39 0.94 0.00", "C 1.08 -1.30 -1.08 0.00"]}, "spin_on_all_atoms_by_element": {"HSE06": {"C": 0.89, "Sc": 0.11}, "DD-PBE0": {"C": 0.88, "Sc": 0.12}, "r²SCAN": {"C": 0.87, "Sc": 0.13}, "PBEsol": {"C": 0.85, "Sc": 0.15}}, "isotopes": {"⁴⁵Sc": {"I": "7/2", "γ/2π_MHz/T": 10.359, "Q_barn": -0.22, "natural_abundance_percent": 100.0, "tests_on_radicals": {"with pure d spin": {"all_electron_a_in_HSE06_MHz": -230, "VASP's_error_percent": {"HSE06": 3, "r²SCAN": -24, "PBEsol": 4}}, "with s-like spin": {"all_electron_a_in_HSE06_MHz": 1569, "VASP's_error_percent": {"HSE06": -4, "r²SCAN": 1, "PBEsol": -4}}, "VASP's_error_in_b_in_HSE06_percent": 13}}, "¹³C": {"I": "1/2", "γ/2π_MHz/T": 10.708, "natural_abundance_percent": 1.07, "tests_on_radicals": {"with s-like spin": {"all_electron_a_in_HSE06_MHz": 288, "VASP's_error_percent": {"HSE06": 1, "r²SCAN": 9, "PBEsol": 5}}, "with pure p spin": {"all_electron_a_in_HSE06_MHz": 83.2, "VASP's_error_percent": {"HSE06": 5, "r²SCAN": 40, "PBEsol": 19}}, "VASP's_error_in_b_in_HSE06_percent": 3}}}, "about_the_shells": "No symmetry was imposed on the runs. The approximate point group has those of the crystal's operations that keep the nearby atoms within 0.07 Å (0.2 Å in a flexible network, if its bonds match), and the main spins and their couplings within 15%, in HSE06 or on a mesh if one was run. Spins and tensors are averaged over it, since the supercell and its k-point often have less symmetry than the defect. Where they split like nuclei by more than that, the group found is too low. A shell is the nuclei of one element that lie about as far from the defect's middle and whose principal values match within about 5% of the largest, by symmetry or by chance. Its values are their mean, and its place, neighbours and axis are those of one of them. Only the defect's own atoms, those with the most spin and the most strongly coupled are given, and none that lies nearly as close to the defect's image in the next cell. The values are for one frozen structure, whose spin can be gathered on fewer atoms than ESR finds. A real centre that hops or tunnels between like distortions shows their average, and one on another of the host's sites may differ.", "approximate_point_group": "Cs", "shells": [{"nucleus": "⁴⁵Sc", "count": 1, "role": "the defect's own", "place_Å": "0.00 0.00 0.00", "from_the_nearest_atom_with_the_most_spin_Å": 1.86, "neighbours": "12 C at 1.86 to 2.64 Å", "spin_on_each_atom": {"HSE06": 0.114, "DD-PBE0": 0.124, "r²SCAN": 0.127, "PBEsol": 0.149}, "spin_in_its_sphere_in_HSE06": {"s": -0.001, "p": 0.065, "d": 0.154}, "core's_part_of_a_in_HSE06_MHz": -24.8, "axial_b_MHz": {"HSE06": 66.2, "DD-PBE0": 63.7, "r²SCAN": 61.0, "PBEsol": 56.5}, "principal_values_in_HSE06_MHz": [120, -91.5, -64.9], "axis_of_b_in_HSE06": "0.71 0.00 0.71", "quadrupole_coupling_eQVzz/h_MHz": {"HSE06": 14.2, "DD-PBE0": 13.9, "r²SCAN": 13.5, "PBEsol": 12.9}, "η_in_HSE06": 0.24}, {"nucleus": "¹³C", "count": 2, "role": "the one with the most spin in HSE06", "place_Å": "-1.08 0.80 -1.29", "neighbours": "3 C at 1.46 to 1.51 Å and 1 Sc at 1.86 Å", "spin_on_each_atom": {"HSE06": 0.312, "DD-PBE0": 0.301, "r²SCAN": 0.297, "PBEsol": 0.263}, "spin_in_its_sphere_in_HSE06": {"s": 0.013, "p": 0.216}, "isotropic_a_MHz": {"HSE06": 46.7, "DD-PBE0": 39.7, "r²SCAN": 56.5, "PBEsol": 23.6}, "core's_part_of_a_in_HSE06_MHz": -48.2, "axial_b_MHz": {"HSE06": 40.3, "DD-PBE0": 38.9, "r²SCAN": 39.5, "PBEsol": 33.8}, "principal_values_in_HSE06_MHz": [127, 6.5, 6.25], "axis_of_b_in_HSE06": "-0.55 0.60 -0.58"}, {"nucleus": "¹³C", "count": 2, "place_Å": "-0.81 2.41 -2.81", "from_the_nearest_atom_with_the_most_spin_Å": 2.23, "neighbours": "4 C at 1.52 to 1.55 Å", "spin_on_each_atom": {"HSE06": 0.03, "DD-PBE0": 0.03, "r²SCAN": 0.03, "PBEsol": 0.029}, "spin_in_its_sphere_in_HSE06": {"s": 0.004, "p": 0.018}, "isotropic_a_MHz": {"HSE06": 29.7, "DD-PBE0": 28.7, "r²SCAN": 31.1, "PBEsol": 25.9}, "core's_part_of_a_in_HSE06_MHz": -3.25, "axial_b_MHz": {"HSE06": 3.77, "DD-PBE0": 3.72, "r²SCAN": 3.85, "PBEsol": 3.51}, "principal_values_in_HSE06_MHz": [37.2, 26.0, 25.8], "axis_of_b_in_HSE06": "-0.48 0.63 -0.61"}, {"nucleus": "¹³C", "count": 2, "place_Å": "-2.62 2.41 -1.00", "from_the_nearest_atom_with_the_most_spin_Å": 2.25, "neighbours": "4 C at 1.52 to 1.55 Å", "spin_on_each_atom": {"HSE06": 0.022, "DD-PBE0": 0.022, "r²SCAN": 0.022, "PBEsol": 0.021}, "spin_in_its_sphere_in_HSE06": {"s": 0.003, "p": 0.013}, "isotropic_a_MHz": {"HSE06": 21.8, "DD-PBE0": 20.9, "r²SCAN": 22.6, "PBEsol": 18.4}, "core's_part_of_a_in_HSE06_MHz": -2.42, "axial_b_MHz": {"HSE06": 2.87, "DD-PBE0": 2.82, "r²SCAN": 2.89, "PBEsol": 2.61}, "principal_values_in_HSE06_MHz": [27.5, 19.1, 18.8], "axis_of_b_in_HSE06": "-0.62 0.63 -0.46"}, {"nucleus": "¹³C", "count": 2, "place_Å": "-2.64 0.58 -2.83", "from_the_nearest_atom_with_the_most_spin_Å": 2.2, "neighbours": "4 C at 1.51 to 1.55 Å", "spin_on_each_atom": {"HSE06": 0.015, "DD-PBE0": 0.015, "r²SCAN": 0.014, "PBEsol": 0.015}, "spin_in_its_sphere_in_HSE06": {"s": 0.002, "p": 0.009}, "isotropic_a_MHz": {"HSE06": 12.2, "DD-PBE0": 11.6, "r²SCAN": 12.2, "PBEsol": 9.82}, "core's_part_of_a_in_HSE06_MHz": -1.7, "axial_b_MHz": {"HSE06": 2.24, "DD-PBE0": 2.2, "r²SCAN": 2.24, "PBEsol": 2.06}, "principal_values_in_HSE06_MHz": [16.6, 10.0, 9.83], "axis_of_b_in_HSE06": "0.68 -0.31 0.67"}, {"nucleus": "¹³C", "count": 4, "place_Å": "0.06 1.51 -1.93", "from_the_nearest_atom_with_the_most_spin_Å": 1.49, "neighbours": "4 C at 1.49 to 1.58 Å and 1 Sc at 2.45 Å", "spin_on_each_atom": {"HSE06": 0.001, "DD-PBE0": 0.003, "r²SCAN": 0.001, "PBEsol": 0.008}, "spin_in_its_sphere_in_HSE06": {"s": -0.002, "p": -0.005}, "isotropic_a_MHz": {"HSE06": -12.8, "DD-PBE0": -11.6, "r²SCAN": -11.7, "PBEsol": -8.24}, "core's_part_of_a_in_HSE06_MHz": 0.8, "axial_b_MHz": {"HSE06": 1.37, "DD-PBE0": 1.42, "r²SCAN": 1.49, "PBEsol": 1.56}, "principal_values_in_HSE06_MHz": [-14.9, -13.6, -10.1], "axis_of_b_in_HSE06": "0.14 -0.55 0.83"}, {"nucleus": "¹³C", "count": 2, "place_Å": "0.09 3.27 -3.68", "from_the_nearest_atom_with_the_most_spin_Å": 3.63, "neighbours": "4 C at 1.52 to 1.54 Å", "spin_on_each_atom": {"HSE06": 0.008, "DD-PBE0": 0.008, "r²SCAN": 0.009, "PBEsol": 0.008}, "spin_in_its_sphere_in_HSE06": {"s": 0.001, "p": 0.005}, "isotropic_a_MHz": {"HSE06": 7.15, "DD-PBE0": 7.11, "r²SCAN": 7.95, "PBEsol": 7.03}, "core's_part_of_a_in_HSE06_MHz": -0.88, "axial_b_MHz": {"HSE06": 1.19, "DD-PBE0": 1.18, "r²SCAN": 1.25, "PBEsol": 1.14}, "principal_values_in_HSE06_MHz": [9.53, 6.06, 5.86], "axis_of_b_in_HSE06": "-0.46 -0.61 0.65"}, {"nucleus": "¹³C", "count": 2, "place_Å": "-1.76 -0.31 -1.95", "from_the_nearest_atom_with_the_most_spin_Å": 1.46, "neighbours": "4 C at 1.46 to 1.56 Å", "spin_on_each_atom": {"HSE06": -0.002, "DD-PBE0": -0.001, "r²SCAN": -0.002, "PBEsol": 0.003}, "spin_in_its_sphere_in_HSE06": {"s": -0.001, "p": -0.005}, "isotropic_a_MHz": {"HSE06": -7.77, "DD-PBE0": -6.3, "r²SCAN": -5.16, "PBEsol": -2.24}, "core's_part_of_a_in_HSE06_MHz": 0.91, "axial_b_MHz": {"HSE06": 0.96, "DD-PBE0": 0.98, "r²SCAN": 1.07, "PBEsol": 1.02}, "principal_values_in_HSE06_MHz": [-9.34, -8.12, -5.84], "axis_of_b_in_HSE06": "0.70 -0.35 0.62"}], "agreement_between_methods": {"about": "Each is against HSE06. The overlap is 1 − Σ|s − s′|/Σ(|s| + |s′|) over all atoms, and is 1 where their spins are the same. The counts and the mean are over the shells above that have a principal value of 5 MHz or more in HSE06, and the mean is of the changes' sizes, in the principal value whose axis lies nearest to that of HSE06's largest.", "DD-PBE0": {"overlap_of_the_atoms'_spins": 0.97, "shells_with_the_same_sign_of_a": "8 of 8", "same_strongest_shell": true, "mean_change_in_the_largest_principal_value_percent": 6}, "r²SCAN": {"overlap_of_the_atoms'_spins": 0.96, "shells_with_the_same_sign_of_a": "7 of 8", "same_strongest_shell": true, "mean_change_in_the_largest_principal_value_percent": 8}, "PBEsol": {"overlap_of_the_atoms'_spins": 0.9, "shells_with_the_same_sign_of_a": "8 of 8", "same_strongest_shell": false, "mean_change_in_the_largest_principal_value_percent": 22}}, "host_crystal": {"space_group": "Fd-3m", "primitive_cell_Å": ["0.0000 1.7799 -1.7799", "-1.7799 -1.7799 0.0000", "0.0000 1.7799 1.7799"], "supercell_matrix": [[-3, 0, 3], [-3, 0, -3], [-3, -6, -3]], "nearest_image_Å": 10.7}, "run_times": ["a rough start in PBEsol or PBEsol+U, an HSE06 relaxation, and the couplings in HSE06 and then in the three other methods, in VASP (216 atoms): 3,224 s on 16 vCPUs (Intel Xeon)."]}